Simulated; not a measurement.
{"material": "amorphous SiO₂/largely crystalline HfO₂ with an oxide layer of 75% In and 25% Ti", "family": "dipole layers between amorphous silica and largely crystalline hafnia", "design": {"dopant": "In", "codopant": "Ti", "share": 25}, "added_cations_1e14_per_cm2": {"In": 5.44, "Ti": 1.81}, "method": "Learned potentials made this structure. NEP89 quenched the two films, and PET-MAD relaxed them, and then, with every mass set to 25 u, melted the middle of the stack at 5000 K, held it at 3200 K for 4.5 ps, cooled it to 1400 K in 9 ps and then to 100 K, and relaxed it. r²SCAN at 500 eV (PAW, Γ point, dipole correction) then relaxed it for up to 12 steps, towards 0.12 eV/Å. Atoms tagged 0 stayed where the potentials put them, and those tagged 2 moved as one body. The undoped stacks' and crystalline oxides' values were calculated beforehand in the DFT code, with the same PAW files. A threshold shift is the vacuum step of a blank, which is the same stack with a layer of HfO₂, less this stack's.", "check_against_measurements": "This method missed its check: for six elements, differences between mean shifts were 0.32 V off, where 0.25 was allowed and predicting no change gives 0.44. That supports a large change's direction, and not its size. The other quantities are unchecked. No measured shift was compared for In. Measured with Ti alone, in other stacks: about +0.25 V for 1 nm of its oxide (Maeng et al., Applied Physics Letters 96, 082905, 2010).", "limits": "There is no silicon channel, gate metal or fixed charge, and the layer was put at the interface by hand. The potentials have no explicit long-range electrostatics. PET-MAD's energies favour large dipoles more than r²SCAN's do, so it probably exaggerates differences between layers. The slab's free faces can set its gap. The melt's height is fixed by an assumed volume for each oxide, which the added thickness mostly repeats.", "note": "This is one small glass. Its step scatters from glass to glass by 0.6 to 1.2 V, depending on the layer, so only the mean of many is a prediction. A state's shares are as the DFT code divides it among the atoms, and another division would give other shares.", "zero_of_the_shifts": "The blank only adds HfO₂ to HfO₂, which should shift nothing, yet its vacuum step lies 0.26 ± 0.05 V from that of the stack with no layer, for an unknown cause. So the zero of these shifts is unsure by about that much, and those from the blank were mostly more negative than the measured ones. This layer's mean shift is negative from the blank and positive from the stack with no layer, so the calculation doesn't show which way it moves a threshold.", "threshold_shift_of_all_cells_V": {"mean": -0.043, "standard_error": 0.065, "cells": 127, "mean_from_the_stack_with_no_layer": 0.22}, "r2SCAN": {"vacuum_step_hafnia_less_silica_eV": -1.504, "slab_gap_eV": 3.054, "highest_filled_state_shares": {"O": 0.94, "Si": 0.01, "Hf": 0.03, "Ti": 0.01, "In": 0.02}, "lowest_empty_state_shares": {"O": 0.48, "Si": 0.01, "Hf": 0.06, "Ti": 0.13, "In": 0.32}, "threshold_shift_V": -0.357, "largest_force_left_eV_per_angstrom": 0.228, "dopants": {"In": {"effective_coordination_number": 5.05, "oxygen_bond_angstrom": 2.171, "share_of_its_oxygens_on_Si": 0.28, "share_of_its_oxygens_on_Hf": 0.68}, "Ti": {"effective_coordination_number": 4.06, "oxygen_bond_angstrom": 1.856, "share_of_its_oxygens_on_Si": 0.22, "share_of_its_oxygens_on_Hf": 0.67}}, "Si_O_Si_bridges": 42, "oxygens_on_one_Si": 12, "O_O_bonds": 0}, "structure_from_the_learned_potentials": {"cell_angstrom": [10.5, 10.5, 29.0], "elements": "O O O O Si O Si O O O O O Si O O Si Si Si O Si Si O O O Si O Si O O Si O O O Si O O O O O Si Si O O Si O O O O O Si Si O O O O O O Si Si O Si O O O Si Si O O Si O O Si O Hf Hf O O O O O O O O O O O O Hf O O Hf Hf O O O Hf Hf O O Hf O Hf Hf O Hf Hf Hf Hf O O Hf O Hf O O O O O O O O O O Hf O O O O Hf Hf Hf Hf O O O O Hf O Hf O O Hf O O Ti O In O O In In O In O O In O Ti In O O O O O O", "tags": "010011110010000101000110111100010010000011101100100010111111000110101101212112222211122112221222111211121121112222121111211121222112122222212111111111111111111111111", "positions_angstrom": [[7.958, 3.794, 7.717], [6.07, 8.54, 10.156], [5.118, 6.359, 5.417], [9.864, 5.05, 6.166], [2.828, 9.733, 9.659], [0.753, 2.874, 9.802], [3.508, 4.38, 10.959], [9.146, 6.171, 12.918], [9.252, 0.925, 7.869], [0.346, 1.408, 5.736], [4.772, 3.615, 11.638], [6.62, 9.999, 7.731], [1.799, 3.466, 8.68], [5.679, 4.941, 7.506], [5.818, 0.955, 5.558], [0.831, 8.371, 11.708], [1.825, 1.175, 6.413], [7.97, 6.426, 11.849], [1.164, 7.209, 6.624], [4.845, 2.131, 6.109], [5.746, 4.946, 5.873], [6.526, 3.615, 9.771], [7.019, 2.457, 12.085], [1.703, 10.051, 6.419], [0.973, 1.415, 10.495], [7.311, 7.863, 12.314], [1.652, 2.874, 12.982], [8.585, 0.607, 12.867], [5.318, 7.782, 7.747], [0.31, 5.913, 7.198], [3.46, 8.271, 6.072], [2.301, 3.999, 11.971], [8.858, 8.914, 8.898], [5.643, 9.071, 8.68], [2.344, 8.952, 11.099], [2.117, 8.838, 8.498], [7.311, 4.863, 5.409], [4.976, 3.59, 5.357], [1.847, 2.175, 7.701], [2.095, 8.552, 6.899], [9.413, 7.496, 9.456], [10.317, 9.085, 12.7], [1.011, 1.678, 12.089], [9.296, 1.217, 6.239], [5.213, 7.472, 15.813], [3.178, 3.824, 9.452], [4.357, 10.012, 8.998], [9.771, 6.56, 8.224], [8.367, 6.618, 10.305], [6.4, 3.652, 8.19], [5.002, 7.804, 6.147], [8.697, 2.614, 5.663], [0.191, 7.804, 10.352], [8.28, 0.032, 5.69], [7.902, 0.69, 10.168], [7.7, 0.567, 15.464], [3.782, 5.951, 10.928], [9.057, 0.036, 9.209], [7.516, 0.913, 11.736], [4.863, 8.486, 12.762], [6.719, 10.214, 6.094], [3.318, 1.574, 5.835], [5.481, 2.404, 7.619], [10.397, 0.268, 10.105], [1.649, 9.809, 15.537], [8.514, 4.124, 6.221], [2.37, 0.754, 9.966], [6.064, 8.851, 5.469], [6.34, 3.764, 11.35], [6.91, 5.18, 11.881], [1.253, 4.799, 7.931], [6.096, 8.807, 11.771], [6.471, 2.443, 21.819], [8.621, 5.882, 14.893], [7.936, 2.44, 23.212], [2.164, 0.558, 16.553], [10.446, 4.24, 19.992], [1.218, 5.943, 21.822], [1.218, 9.448, 21.819], [1.221, 2.446, 21.829], [9.194, 9.456, 21.622], [3.982, 7.697, 23.578], [7.843, 1.284, 18.858], [4.775, 2.185, 17.676], [8.237, 7.975, 15.161], [6.788, 4.188, 23.641], [3.945, 9.457, 21.623], [9.028, 9.728, 14.259], [2.747, 0.988, 19.432], [3.98, 4.195, 23.589], [5.358, 7.691, 22.113], [7.941, 5.94, 23.211], [5.106, 5.404, 17.745], [1.543, 7.696, 23.631], [9.196, 2.444, 21.63], [5.352, 0.693, 22.111], [4.142, 2.435, 19.527], [8.003, 4.234, 19.086], [2.783, 9.603, 14.406], [0.102, 0.696, 22.114], [4.807, 7.697, 19.861], [6.556, 0.786, 17.278], [4.106, 9.598, 19.374], [6.794, 7.691, 23.637], [4.068, 5.794, 19.474], [3.632, 2.329, 15.809], [7.941, 9.445, 23.208], [1.14, 0.493, 18.394], [10.314, 0.742, 20.005], [2.63, 2.283, 14.093], [2.69, 5.943, 23.208], [6.468, 9.442, 21.823], [2.689, 2.444, 23.216], [9.228, 4.195, 23.585], [2.775, 4.008, 19.495], [1.537, 0.693, 23.64], [5.248, 0.696, 20.011], [2.863, 5.93, 14.261], [2.232, 9.115, 18.929], [7.555, 5.674, 16.724], [9.228, 0.692, 23.586], [0.155, 10.254, 15.131], [7.124, 2.859, 16.862], [9.156, 5.972, 19.526], [6.785, 0.693, 23.637], [5.297, 4.166, 19.987], [3.979, 0.696, 23.585], [1.54, 4.197, 23.643], [0.106, 7.696, 22.109], [9.259, 2.472, 19.492], [0.998, 7.757, 18.09], [0.104, 4.193, 22.117], [7.831, 7.347, 19.039], [9.195, 5.946, 21.625], [9.233, 7.697, 23.578], [3.948, 5.941, 21.625], [2.69, 9.448, 23.206], [3.946, 2.448, 21.631], [5.353, 4.19, 22.116], [0.331, 2.469, 18.097], [6.469, 5.939, 21.826], [1.325, 4.354, 18.184], [10.4, 7.607, 19.975], [0.077, 5.986, 15.228], [1.042, 5.622, 13.818], [5.16, 0.96, 15.344], [4.136, 5.538, 15.864], [7.935, 4.154, 14.434], [10.324, 9.477, 18.009], [6.889, 2.461, 14.708], [8.758, 9.394, 19.416], [4.979, 3.693, 15.204], [4.583, 9.4, 15.334], [1.605, 8.376, 16.316], [7.467, 9.557, 17.772], [6.957, 7.722, 17.04], [4.906, 9.833, 17.524], [6.741, 4.347, 17.73], [3.445, 7.126, 12.527], [10.427, 5.902, 17.936], [2.56, 3.961, 16.628], [0.569, 3.873, 13.69], [6.278, 10.397, 12.013], [1.365, 7.031, 12.512], [2.454, 6.278, 18.369]]}, "structure_after_r2SCAN": {"cell_angstrom": [10.5, 10.5, 29.0], "elements": "O O O O Si O Si O O O O O Si O O Si Si Si O Si Si O O O Si O Si O O Si O O O Si O O O O O Si Si O O Si O O O O O Si Si O O O O O O Si Si O Si O O O Si Si O O Si O O Si O Hf Hf O O O O O O O O O O O O Hf O O Hf Hf O O O Hf Hf O O Hf O Hf Hf O Hf Hf Hf Hf O O Hf O Hf O O O O O O O O O O Hf O O O O Hf Hf Hf Hf O O O O Hf O Hf O O Hf O O Ti O In O O In In O In O O In O Ti In O O O O O O", "tags": "010011110010000101000110111100010010000011101100100010111111000110101101212112222211122112221222111211121121112222121111211121222112122222212111111111111111111111111", "positions_angstrom": [[7.958, 3.794, 7.717], [6.134, 8.527, 10.118], [5.118, 6.359, 5.417], [9.864, 5.05, 6.166], [2.85, 9.727, 9.641], [0.765, 2.854, 9.802], [3.519, 4.494, 10.959], [9.237, 6.074, 12.766], [9.252, 0.925, 7.869], [0.346, 1.408, 5.736], [4.77, 3.689, 11.622], [6.62, 9.999, 7.731], [1.799, 3.466, 8.68], [5.679, 4.941, 7.506], [5.818, 0.955, 5.558], [0.922, 8.234, 11.628], [1.825, 1.175, 6.413], [8.038, 6.431, 11.791], [1.164, 7.209, 6.624], [4.845, 2.131, 6.109], [5.746, 4.946, 5.873], [6.508, 3.704, 9.769], [7.096, 2.526, 12.003], [1.703, 10.051, 6.419], [1.016, 1.396, 10.482], [7.687, 8.018, 12.156], [1.915, 2.714, 12.965], [8.57, 0.701, 12.966], [5.318, 7.782, 7.747], [0.31, 5.913, 7.198], [3.46, 8.271, 6.072], [2.305, 4.052, 11.998], [8.858, 8.914, 8.898], [5.643, 9.071, 8.68], [2.42, 8.893, 11.05], [2.117, 8.838, 8.498], [7.311, 4.863, 5.409], [4.976, 3.59, 5.357], [1.847, 2.175, 7.701], [2.095, 8.552, 6.899], [9.401, 7.478, 9.444], [10.43, 9.082, 12.519], [1.07, 1.656, 12.074], [9.296, 1.217, 6.239], [5.788, 7.151, 15.524], [3.152, 3.88, 9.478], [4.357, 10.012, 8.998], [9.771, 6.56, 8.224], [8.337, 6.552, 10.216], [6.4, 3.652, 8.19], [5.002, 7.804, 6.147], [8.697, 2.614, 5.663], [0.227, 7.685, 10.305], [8.28, 0.032, 5.69], [8.019, 0.735, 10.178], [8.299, 0.35, 15.517], [3.764, 6.06, 10.966], [9.112, 0.028, 9.202], [7.581, 0.975, 11.722], [5.321, 8.292, 12.792], [6.719, 10.214, 6.094], [3.318, 1.574, 5.835], [5.481, 2.404, 7.619], [10.478, 0.23, 10.055], [2.177, 9.509, 15.125], [8.514, 4.124, 6.221], [2.42, 0.748, 9.97], [6.064, 8.851, 5.469], [6.34, 3.838, 11.354], [6.878, 5.268, 11.922], [1.253, 4.799, 7.931], [6.358, 8.833, 11.694], [7.379, 2.122, 21.388], [9.13, 5.722, 14.746], [8.844, 2.12, 22.781], [2.857, 0.221, 16.076], [11.336, 3.921, 19.575], [2.126, 5.623, 21.391], [2.127, 9.127, 21.388], [2.129, 2.126, 21.398], [10.102, 9.136, 21.19], [4.89, 7.376, 23.147], [8.724, 0.905, 18.568], [5.288, 1.768, 17.236], [8.695, 7.862, 15.052], [7.696, 3.868, 23.21], [4.854, 9.137, 21.192], [9.387, 9.594, 14.207], [3.51, 0.603, 19.11], [4.889, 3.874, 23.158], [6.266, 7.371, 21.681], [8.849, 5.62, 22.78], [5.809, 5.131, 17.356], [2.452, 7.375, 23.2], [10.105, 2.124, 21.199], [6.26, 0.373, 21.68], [4.82, 2.102, 19.105], [8.846, 3.896, 18.902], [3.238, 9.197, 13.928], [1.01, 0.376, 21.683], [5.608, 7.372, 19.38], [7.17, 0.515, 17.203], [4.856, 9.269, 18.97], [7.702, 7.371, 23.206], [4.795, 5.486, 19.052], [4.281, 1.968, 15.337], [8.849, 9.124, 22.777], [1.923, 0.124, 17.989], [11.216, 0.47, 19.618], [3.132, 2.002, 13.691], [3.599, 5.623, 22.777], [7.376, 9.122, 21.391], [3.597, 2.124, 22.785], [10.136, 3.875, 23.154], [3.565, 3.707, 19.094], [2.445, 0.373, 23.209], [6.094, 0.41, 19.484], [3.361, 5.813, 14.082], [3.01, 8.776, 18.471], [8.282, 5.494, 16.694], [10.136, 0.372, 23.155], [0.662, 10.008, 14.887], [7.633, 2.63, 16.791], [9.956, 5.666, 19.122], [7.693, 0.373, 23.206], [6.16, 3.837, 19.472], [4.887, 0.376, 23.154], [2.448, 3.877, 23.212], [1.014, 7.376, 21.678], [10.133, 2.17, 19.092], [1.732, 7.41, 17.698], [1.013, 3.872, 21.686], [8.654, 7.097, 18.893], [10.103, 5.626, 21.194], [10.141, 7.377, 23.147], [4.856, 5.621, 21.194], [3.598, 9.128, 22.775], [4.854, 2.128, 21.199], [6.261, 3.869, 21.685], [1.161, 2.135, 17.673], [7.378, 5.619, 21.395], [2.084, 4.044, 17.767], [11.323, 7.204, 19.581], [0.566, 5.965, 14.926], [1.619, 5.373, 13.662], [5.727, 0.621, 14.825], [4.84, 5.198, 15.449], [8.582, 3.922, 14.403], [11.031, 9.154, 17.704], [7.54, 2.201, 14.526], [9.465, 9.149, 19.085], [5.629, 3.36, 14.748], [5.149, 9.092, 14.942], [2.207, 8.103, 15.92], [7.894, 9.218, 17.747], [7.397, 7.435, 16.926], [5.528, 9.508, 17.083], [7.437, 4.108, 17.684], [3.556, 7.396, 12.536], [11.184, 5.553, 17.504], [3.316, 3.669, 16.213], [1.062, 3.619, 13.991], [6.357, 10.428, 11.904], [1.499, 6.959, 12.483], [3.204, 5.965, 17.958]]}, "run_times": ["melt and quench of 2 cells with the learned potential PET-MAD, 64 runs (165 atoms): 2,012 to 5,506 s each on 4 vCPUs (AMD EPYC, Intel Xeon).", "r²SCAN relaxation, 127 runs (165 atoms): 102 to 1,129 s each on 16 vCPUs (AMD EPYC, Intel Xeon).", "HSE06 single point, 4 runs (165 atoms): 474 to 1,427 s each on 16 vCPUs (AMD EPYC, Intel Xeon)."]}